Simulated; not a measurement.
{"formula": "NaAuNpTe3", "space_group": "Cmcm", "property": "refractive index and optical absorption", "method": {"name": "r²SCAN+rVV10 by independent particles, moved to HSE06's gap, without excitons, local fields, phonons or spin–orbit coupling", "program": "dft", "known_error": "We have no test on magnets, and in our tests on 54 other crystals with direct gaps over 1.2 eV, it missed the refractive index measured below the gap by 3% on average."}, "notes": ["Spin–orbit coupling, which is left out, splits a partly filled f shell, and may change the gap and this spectrum markedly.", "The onsets share the error of HSE06's gap. We have no test on such magnets, and in our tests on four magnetic dioxides of actinides HSE06 missed the measured gap by 0.3 eV on average.", "The remaining notes are on the crystal's structure and ground state.", "A partly filled 5f shell has several states in r²SCAN, and a calculation can end in one that is up to 0.1 eV per atom above the lowest, with another gap and another ranking of the magnetic orders.", "The ground state's moments on neptunium are the spins alone, without the orbital moments that spin–orbit coupling brings. The real moments on neptunium, and their order, may be quite different, or they may vanish.", "Without spin–orbit coupling, a narrow gap in r²SCAN+rVV10 of a compound of Sb, Te, Hg or Tl can be too wide as well as too narrow.", "r²SCAN+rVV10 can choose the wrong magnetic order, or give one to a crystal that really has none."], "caution": "Some of these results are doubtful; see the notes after them.", "structure": {"cell": {"a": 4.292, "b": 14.727, "c": 11.233}, "sites": [["Na", "4c", 0, 0.2276, 0.25], ["Au", "4c", 0, 0.5295, 0.25], ["Np", "4a", 0, 0, 0], ["Te", "4c", 0, 0.91, 0.25], ["Te", "8f", 0, 0.3571, 0.5575]], "relaxed_in": "r²SCAN+rVV10", "starting_structure": "a calculated one from the Open Quantum Materials Database"}, "values": {"refractive_index_at_long_wavelengths": 3.21, "electronic_permittivity": 10.3, "refractive_index_at_589_nm": 3.34, "refractive_index_at_589_nm_by_polarisation": {"along a": 3.65, "along b": 3.26, "along c": 3.12}, "birefringence_at_long_wavelengths": 0.312, "birefringence_at_589_nm": 0.535, "abbe_number": null, "onset_of_direct_absorption_at_1_per_μm_eV": 1.35, "onset_above_band_gap_eV": 0.58, "onset_of_direct_absorption_at_10_per_μm_eV": 1.49, "direct_absorption_at_589_nm_per_μm": 18, "efficiency_of_an_ideal_solar_cell_0.5_μm_thick_by_direct_absorption_percent": 16.3}, "ground_state": {"method": "r²SCAN+rVV10", "program": "dft", "energy_above_hull_meV_per_atom": 41, "magnetic_order": "antiferromagnetic"}, "notes_on_the_results": {"notes": ["Every transition is moved up by 0.63 eV, which makes the least direct gap 1.15 eV, as in HSE06. The band gap in HSE06 is 0.77 eV, and without phonons nothing is absorbed between the two.", "The transition across r²SCAN+rVV10's least direct gap is forbidden or nearly so: its Kane energy 2|p|²/m is under 0.01 eV. The first transition at that point whose mean Kane energy is 1 eV or more lies 1.90 eV higher.", "Some polarisation reaches 1 per μm at 1.21 eV, and at 1.42 eV all of them do, a spread of 0.21 eV. By axis, it is first reached at 1.23 eV along a, 1.42 eV along b and 1.38 eV along c.", "Up to 8 eV, the mean ε₂, smoothed by 0.1 eV, has peaks of 6.9 at 1.8 eV, 9.8 at 3.4 eV, 10 at 4.7 eV and 7.5 at 6.7 eV.", "Light of 589 nm lies above the direct gap, so the index there is the real part of a complex one, which we haven't tested and which can change fast with the wavelength. The mean index doesn't rise from 656 nm to 486, where it is 3.46 and 3.15, so it has no Abbe number.", "Sunlight (AM1.5G) offers 56.2 mA/cm² above the band gap of 0.77 eV, of which a film 500 nm thick on a mirror, with no reflection at its front, absorbs 36.8 by direct transitions. With only the radiative loss of a perfect absorber with that gap, a film's efficiency would be 16.3%. With so indirect a gap a real film also absorbs with a phonon's help, as silicon does, and could be far more efficient. That is as uncertain as the absorption near the edge.", "The shift exceeds the gap that it corrects, so the strength of the absorption near the edge is uncertain. Where that absorption is strong, the index is uncertain too, even at long wavelengths. In a magnet one shift for all transitions is crude, and those within an ion's own shell, which colour many such crystals, are missing. Its magnetic order, with its orbitals, has less symmetry than the given structure, and so adds to any difference between polarisations. Domains, or warmth, would average that part out. With Np, spin–orbit coupling could lower the edge by anything from almost nothing to about 1.2 eV, and no value from this spectrum is corrected for that. If p, d or f levels of Au, Np and Te form a band edge, spin–orbit coupling mixes them, which can brighten a weak or forbidden transition, though not one that parity forbids, and can shrink the spread between polarisations. r²SCAN+rVV10 misplaces the f levels of Np, so the transitions from or to them are unreliable.", "The order of its spins splits polarisations that the given structure makes alike, so the spread of the onsets is unsure, and the birefringence may owe something to that order.", "The remaining notes are on the crystal's structure and ground state.", "The ground state's band edges weren't searched for again with spin–orbit coupling, so its gap with that may be too wide."]}, "run_times": {"this_property": ["HSE06 single point with band energies, 2 runs (24 atoms, 12 k-points, bands at 9 k-points, spin-polarised): 33 to 45 min each on 32 vCPUs (Intel Xeon).", "PBEsol+U single point, 2 runs (24 atoms, 4 k-points, spin-polarised): 2.3 to 7.8 min each on 4 vCPUs (Intel Xeon).", "PBEsol+U search for the lowest filling of the orbitals (24 atoms, 4 k-points, spin-polarised, light settings): 5.6 min on 4 vCPUs (Intel Xeon).", "r²SCAN+rVV10 single point with independent-particle optics, 2 runs (24 atoms, 144 k-points, spin-polarised): 13 min (1 k-point for the optics, 86 empty bands) and 2.6 h (173 empty bands, k·p interpolation between the k-points) on 16 vCPUs (Intel Xeon).", "Together these used 89 vCPU-hours."]}}